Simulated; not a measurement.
{"material": "amorphous SiO₂/largely crystalline HfO₂ with an oxide layer of 75% Al and 25% V", "family": "dipole layers between amorphous silica and largely crystalline hafnia", "design": {"dopant": "V", "codopant": "Al", "share": 75}, "added_cations_1e14_per_cm2": {"Al": 5.44, "V": 1.81}, "method": "Learned potentials made this structure. NEP89 quenched the two films, and PET-MAD relaxed them, and then, with every mass set to 25 u, melted the middle of the stack at 5000 K, held it at 3200 K for 4.5 ps, cooled it to 1400 K in 9 ps and then to 100 K, and relaxed it. r²SCAN at 500 eV (PAW, Γ point, dipole correction) then relaxed it for up to 12 steps, towards 0.12 eV/Å. Atoms tagged 0 stayed where the potentials put them, and those tagged 2 moved as one body. The undoped stacks' and crystalline oxides' values were calculated beforehand in the DFT code, with the same PAW files. A threshold shift is the vacuum step of a blank, which is the same stack with a layer of HfO₂, less this stack's.", "check_against_measurements": "This method missed its check: for six elements, differences between mean shifts were 0.32 V off, where 0.25 was allowed and predicting no change gives 0.44. That supports a large change's direction, and not its size. The other quantities are unchecked. Measured with Al alone, in other stacks: +40 mV for each 10¹⁴/cm² (Suarez-Segovia et al., IEEE Electron Device Letters), and +0.12 V for 0.56 nm of its oxide (Zheng et al., IEEE Transactions on Electron Devices, 2022). No measured shift was compared for V.", "limits": "There is no silicon channel, gate metal or fixed charge, and the layer was put at the interface by hand. The potentials have no explicit long-range electrostatics. PET-MAD's energies favour large dipoles more than r²SCAN's do, so it probably exaggerates differences between layers. The slab's free faces can set its gap. The melt's height is fixed by an assumed volume for each oxide, which the added thickness mostly repeats.", "note": "This is one small glass. Its step scatters from glass to glass by 0.6 to 1.2 V, depending on the layer, so only the mean of many is a prediction. A state's shares are as the DFT code divides it among the atoms, and another division would give other shares.", "zero_of_the_shifts": "The blank only adds HfO₂ to HfO₂, which should shift nothing, yet its vacuum step lies 0.26 ± 0.05 V from that of the stack with no layer, for an unknown cause. So the zero of these shifts is unsure by about that much, and those from the blank were mostly more negative than the measured ones.", "threshold_shift_of_all_cells_V": {"mean": 0.284, "standard_error": 0.077, "cells": 127, "mean_from_the_stack_with_no_layer": 0.555}, "r2SCAN": {"vacuum_step_hafnia_less_silica_eV": -2.282, "slab_gap_eV": 2.356, "highest_filled_state_shares": {"O": 0.96, "Si": 0.03, "Hf": 0.0, "Al": 0.01, "V": 0.0}, "lowest_empty_state_shares": {"O": 0.26, "Si": 0.01, "Hf": 0.0, "Al": 0.02, "V": 0.71}, "threshold_shift_V": -0.103, "largest_force_left_eV_per_angstrom": 0.084, "dopants": {"Al": {"effective_coordination_number": 3.91, "oxygen_bond_angstrom": 1.769, "share_of_its_oxygens_on_Si": 0.43, "share_of_its_oxygens_on_Hf": 0.52}, "V": {"effective_coordination_number": 3.84, "oxygen_bond_angstrom": 1.736, "share_of_its_oxygens_on_Si": 0.25, "share_of_its_oxygens_on_Hf": 0.38}}, "Si_O_Si_bridges": 41, "oxygens_on_one_Si": 14, "O_O_bonds": 0}, "structure_from_the_learned_potentials": {"cell_angstrom": [10.5, 10.5, 29.0], "elements": "O Si Si Si O O O Si O O O Si Si O Si O Si Si Si O Si O O Si O O O Si Si O O O O O Si O O Si O O Si O O O O Si O O Si O O O O Si O Si O O O Si Si O O Si O O O O O O O O Hf O O Hf O O O O Hf O O Hf Hf O Hf O O O Hf O Hf O O O O O Hf O Hf O O O Hf O O Hf O O Hf Hf O O Hf O O O O Hf Hf O O O O Hf O Hf O O Hf O O O Hf O O O Hf O Hf O O Hf Al O Al O O Al O Al Al O O O O O O O O O V O Al V", "tags": "1110001111100100011011100101100111000101100000110010101100000111001000012121221112122112221111122121211122121111212222112211112222121122222211211111111111111111111111", "positions_angstrom": [[3.501, 5.27, 12.213], [3.424, 6.497, 13.24], [6.666, 6.965, 9.229], [1.159, 3.825, 6.098], [6.919, 7.622, 6.114], [6.469, 1.469, 6.335], [10.151, 4.218, 10.067], [10.271, 2.76, 10.793], [4.153, 0.485, 14.718], [7.912, 0.488, 11.285], [4.824, 9.562, 11.312], [8.874, 3.632, 6.423], [10.361, 4.846, 8.599], [1.821, 0.469, 16.277], [3.841, 4.795, 5.902], [1.033, 4.197, 7.685], [7.846, 0.888, 7.012], [7.23, 1.326, 10.037], [4.314, 0.069, 10.134], [4.77, 3.497, 5.503], [7.296, 4.518, 10.935], [9.895, 1.617, 9.687], [1.906, 1.141, 13.248], [8.081, 8.376, 6.998], [1.217, 0.791, 8.335], [9.271, 2.7, 12.11], [1.856, 8.238, 7.516], [4.183, 5.502, 16.225], [0.239, 0.157, 9.486], [8.982, 2.022, 6.717], [10.392, 9.069, 8.967], [4.677, 7.502, 12.956], [5.795, 7.396, 10.495], [7.063, 8.321, 12.516], [2.26, 1.358, 7.232], [3.602, 4.779, 7.501], [3.718, 9.927, 8.725], [5.706, 0.456, 15.062], [2.317, 4.683, 5.309], [7.474, 2.97, 10.303], [4.3, 4.067, 11.545], [7.567, 8.204, 8.557], [1.594, 2.268, 6.083], [10.159, 4.002, 5.472], [4.715, 6.122, 5.58], [6.066, 3.047, 6.386], [2.027, 7.179, 12.92], [5.598, 1.075, 9.943], [0.318, 7.854, 7.991], [0.245, 6.421, 8.765], [0.301, 10.339, 11.076], [8.157, 9.908, 6.456], [3.792, 2.72, 12.258], [4.162, 3.597, 8.443], [1.31, 2.692, 11.261], [5.588, 8.25, 11.846], [7.372, 3.883, 5.862], [3.384, 2.216, 8.044], [7.768, 0.681, 8.598], [3.17, 9.232, 7.349], [5.41, 7.195, 6.59], [3.978, 3.998, 9.962], [7.381, 5.578, 9.686], [2.49, 1.795, 11.924], [5.585, 6.609, 8.105], [2.811, 0.039, 6.456], [3.015, 0.788, 10.761], [9.612, 7.793, 6.87], [8.996, 4.578, 7.746], [4.389, 8.449, 6.658], [5.712, 3.369, 7.958], [3.621, 6.02, 14.791], [4.238, 10.455, 23.262], [1.261, 7.212, 16.13], [5.71, 10.456, 21.877], [0.651, 1.602, 17.384], [2.945, 8.712, 23.634], [8.23, 6.954, 21.683], [7.236, 1.658, 20.014], [9.639, 8.857, 20.089], [2.566, 10.283, 19.493], [8.233, 3.455, 21.684], [10.109, 8.93, 16.701], [4.238, 3.455, 23.265], [6.822, 5.208, 22.168], [4.404, 0.13, 19.042], [8.351, 6.989, 13.22], [5.705, 6.956, 21.875], [0.139, 1.705, 23.685], [0.138, 8.706, 23.687], [3.099, 3.39, 19.51], [0.573, 0.246, 18.831], [7.9, 3.522, 19.506], [4.296, 7.108, 19.366], [8.24, 0.032, 18.205], [2.984, 10.456, 21.676], [5.386, 8.704, 23.69], [1.852, 8.56, 20.139], [9.49, 3.455, 23.265], [6.094, 8.696, 17.502], [1.571, 5.21, 22.163], [2.175, 1.736, 20.07], [9.703, 2.003, 16.27], [9.416, 5.0, 19.912], [1.575, 1.707, 22.162], [0.454, 6.958, 21.872], [8.159, 6.985, 17.986], [6.825, 1.705, 22.17], [8.281, 3.223, 14.53], [9.72, 2.71, 18.917], [6.291, 10.308, 18.566], [9.106, 7.054, 19.738], [5.71, 3.456, 21.878], [6.838, 5.332, 19.892], [1.574, 8.708, 22.16], [0.459, 10.457, 21.871], [0.136, 5.207, 23.687], [5.383, 5.207, 23.691], [9.671, 4.808, 16.769], [0.267, 4.564, 18.54], [9.488, 6.956, 23.264], [8.236, 10.449, 21.684], [1.883, 5.099, 19.864], [9.213, 0.593, 13.636], [5.875, 4.353, 11.713], [9.257, 0.23, 19.772], [2.982, 3.458, 21.68], [9.492, 10.453, 23.264], [8.196, 5.208, 23.638], [8.199, 1.708, 23.639], [9.584, 6.882, 16.395], [2.942, 5.212, 23.634], [6.765, 8.633, 19.945], [6.208, 9.432, 15.033], [6.823, 8.706, 22.168], [2.978, 6.965, 21.678], [0.457, 3.458, 21.872], [2.946, 1.708, 23.633], [4.235, 6.957, 23.263], [5.386, 1.705, 23.69], [2.446, 7.005, 18.882], [2.421, 8.834, 17.767], [8.196, 8.705, 23.641], [6.109, 7.028, 18.799], [0.68, 7.954, 13.572], [3.067, 5.672, 17.416], [6.331, 7.959, 15.909], [4.823, 3.084, 18.716], [6.628, 1.314, 13.966], [8.673, 3.372, 16.248], [7.767, 7.127, 15.24], [9.346, 10.148, 12.034], [2.458, 0.307, 14.617], [10.07, 6.772, 14.377], [5.885, 1.162, 16.626], [1.738, 3.23, 17.934], [1.504, 9.232, 14.566], [8.142, 5.35, 12.107], [5.445, 6.524, 16.65], [4.769, 4.004, 16.116], [0.249, 6.65, 18.431], [7.335, 3.425, 17.46], [8.236, 1.93, 13.394], [9.714, 8.492, 12.649], [5.614, 2.898, 17.141], [1.265, 8.852, 16.378]]}, "structure_after_r2SCAN": {"cell_angstrom": [10.5, 10.5, 29.0], "elements": "O Si Si Si O O O Si O O O Si Si O Si O Si Si Si O Si O O Si O O O Si Si O O O O O Si O O Si O O Si O O O O Si O O Si O O O O Si O Si O O O Si Si O O Si O O O O O O O O Hf O O Hf O O O O Hf O O Hf Hf O Hf O O O Hf O Hf O O O O O Hf O Hf O O O Hf O O Hf O O Hf Hf O O Hf O O O O Hf Hf O O O O Hf O Hf O O Hf O O O Hf O O O Hf O Hf O O Hf Al O Al O O Al O Al Al O O O O O O O O O V O Al V", "tags": "1110001111100100011011100101100111000101100000110010101100000111001000012121221112122112221111122121211122121111212222112211112222121122222211211111111111111111111111", "positions_angstrom": [[3.591, 5.318, 12.087], [3.57, 6.521, 13.127], [6.686, 6.939, 9.204], [1.159, 3.825, 6.098], [6.919, 7.622, 6.114], [6.469, 1.469, 6.335], [10.172, 4.208, 10.06], [10.322, 2.733, 10.733], [4.219, 0.288, 14.483], [7.932, 0.5, 11.252], [4.892, 9.522, 11.271], [8.874, 3.632, 6.423], [10.361, 4.846, 8.599], [2.027, 0.296, 16.188], [3.841, 4.795, 5.902], [1.033, 4.197, 7.685], [7.846, 0.888, 7.012], [7.227, 1.327, 10.008], [4.34, 0.047, 10.127], [4.77, 3.497, 5.503], [7.33, 4.486, 10.872], [9.894, 1.616, 9.627], [1.911, 1.208, 13.243], [8.081, 8.376, 6.998], [1.217, 0.791, 8.335], [9.354, 2.63, 12.054], [1.856, 8.238, 7.516], [4.328, 5.37, 16.007], [0.236, 0.16, 9.456], [8.982, 2.022, 6.717], [10.392, 9.069, 8.967], [4.9, 7.464, 12.973], [5.808, 7.316, 10.483], [7.24, 8.352, 12.315], [2.26, 1.358, 7.232], [3.602, 4.779, 7.501], [3.718, 9.927, 8.725], [5.776, 0.322, 14.79], [2.317, 4.683, 5.309], [7.5, 2.948, 10.258], [4.362, 4.056, 11.522], [7.567, 8.204, 8.557], [1.594, 2.268, 6.083], [10.159, 4.002, 5.472], [4.715, 6.122, 5.58], [6.066, 3.047, 6.386], [2.243, 7.301, 12.743], [5.602, 1.074, 9.933], [0.318, 7.854, 7.991], [0.245, 6.421, 8.765], [0.326, 10.383, 11.049], [8.157, 9.908, 6.456], [3.81, 2.748, 12.266], [4.162, 3.597, 8.443], [1.37, 2.682, 11.169], [5.709, 8.24, 11.788], [7.372, 3.883, 5.862], [3.384, 2.216, 8.044], [7.768, 0.681, 8.598], [3.17, 9.232, 7.349], [5.41, 7.195, 6.59], [4.008, 3.965, 9.96], [7.411, 5.553, 9.635], [2.522, 1.814, 11.904], [5.585, 6.609, 8.105], [2.811, 0.039, 6.456], [3.068, 0.753, 10.809], [9.612, 7.793, 6.87], [8.996, 4.578, 7.746], [4.389, 8.449, 6.658], [5.712, 3.369, 7.958], [3.676, 5.949, 14.644], [4.396, 10.268, 22.948], [1.418, 7.052, 15.856], [5.869, 10.27, 21.563], [0.774, 1.472, 17.16], [3.104, 8.526, 23.32], [8.389, 6.768, 21.368], [7.38, 1.484, 19.702], [9.832, 8.634, 19.843], [2.738, 10.114, 19.149], [8.392, 3.269, 21.37], [10.269, 8.751, 16.527], [4.397, 3.269, 22.95], [6.981, 5.022, 21.854], [4.585, -0.003, 18.785], [8.476, 6.947, 13.02], [5.864, 6.77, 21.561], [0.298, 1.519, 23.371], [0.297, 8.52, 23.373], [3.261, 3.224, 19.191], [0.712, 0.064, 18.573], [8.073, 3.348, 19.203], [4.49, 7.013, 19.115], [8.421, -0.136, 17.892], [3.143, 10.27, 21.362], [5.544, 8.518, 23.376], [2.011, 8.415, 19.848], [9.649, 3.269, 22.951], [6.235, 8.567, 17.222], [1.73, 5.024, 21.849], [2.338, 1.567, 19.736], [9.935, 1.91, 15.929], [9.591, 4.818, 19.619], [1.734, 1.521, 21.847], [0.613, 6.772, 21.558], [8.316, 6.83, 17.693], [6.984, 1.519, 21.856], [8.221, 3.084, 14.357], [9.89, 2.571, 18.578], [6.457, 10.21, 18.23], [9.263, 6.856, 19.438], [5.869, 3.27, 21.564], [7.017, 5.167, 19.589], [1.733, 8.522, 21.846], [0.618, 10.271, 21.557], [0.295, 5.021, 23.373], [5.542, 5.02, 23.376], [9.829, 4.676, 16.472], [0.44, 4.423, 18.227], [9.646, 6.77, 22.95], [8.395, 10.263, 21.37], [2.034, 4.918, 19.601], [9.174, 0.462, 13.538], [5.938, 4.312, 11.694], [9.422, -0.025, 19.481], [3.141, 3.272, 21.366], [9.651, 10.267, 22.95], [8.355, 5.022, 23.324], [8.358, 1.522, 23.325], [9.733, 6.743, 16.125], [3.101, 5.025, 23.32], [6.958, 8.48, 19.641], [6.336, 9.324, 14.772], [6.982, 8.52, 21.854], [3.137, 6.779, 21.364], [0.616, 3.272, 21.558], [3.105, 1.522, 23.319], [4.394, 6.771, 22.949], [5.545, 1.519, 23.376], [2.637, 6.829, 18.704], [2.625, 8.613, 17.506], [8.355, 8.519, 23.326], [6.28, 6.893, 18.497], [0.792, 7.924, 13.328], [3.256, 5.489, 17.238], [6.443, 7.841, 15.628], [4.99, 2.926, 18.412], [6.593, 1.218, 13.67], [8.845, 3.232, 15.977], [7.901, 7.032, 15.0], [9.345, 10.071, 11.929], [2.52, 0.226, 14.477], [10.22, 6.699, 14.111], [6.004, 1.022, 16.35], [1.905, 3.088, 17.626], [1.527, 9.192, 14.39], [8.231, 5.276, 12.012], [5.598, 6.39, 16.393], [4.928, 3.887, 15.831], [0.42, 6.485, 18.155], [7.501, 3.258, 17.183], [8.24, 1.804, 13.21], [9.828, 8.424, 12.427], [5.782, 2.772, 16.837], [1.416, 8.681, 16.168]]}, "run_times": ["melt and quench of 2 cells with the learned potential PET-MAD, 64 runs (166 atoms): 2,394 to 5,449 s each on 4 vCPUs (AMD EPYC, Intel Xeon).", "r²SCAN relaxation, 128 runs (166 atoms): 111 to 646 s each on 16 vCPUs (AMD EPYC, Intel Xeon).", "HSE06 single point, 4 runs (166 atoms): 408 to 1,117 s each on 16 vCPUs (AMD EPYC, Intel Xeon)."]}